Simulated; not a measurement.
{"series": "Capture at the levels of P_S in zinc-blende ZnS", "what_changes": "the charge", "about": "These values are gathered from the members' own records, and the series may have further members that aren't given here. A pair of members is compared in the methods that have both. The methods disagree on it if two put it in opposite orders, each by more than any stated margin, and it's otherwise too close to tell if one is within that margin. Signs are counted likewise. A percentage is null where the mean size is within the margin. Agreement between methods doesn't show that they're right.", "quantities": [{"quantity": "the level above the valence band, in eV", "methods_and_checks": ["DFT, in supercells of 120 to 224 sites, with the screened hybrid HSE06, r²SCAN with 1/ε∞ of exact exchange (DD-r²SCAN), the middle-range hybrid HISS and plain r²SCAN. Each has its own band edges and its own curves, along the line between the two charges' minima. A small v is a vacancy. HSE06's levels passed their lab check, missing 55 measured ones, mostly in Si, Ge and GaN, by 0.13 eV on average (10% of the gap), while HISS's and r²SCAN's failed it. HSE06's differences within a host missed by 0.14 eV, nearly their own mean size, its only three in oxides were about 0.4 eV too shallow, and no gate oxide or silicon nitride was checked."], "members": [{"member": "(+3/+2)", "note": "+2 is never the stable charge. Its own record has further notes. In P_S(+3), P has left its site. It's outside the gap in r²SCAN.", "HSE06": 0.1, "DD-r²SCAN": 0.19, "HISS": 0.33}, {"member": "(+2/+1)", "note": "+2 is never the stable charge. It's outside the gap in r²SCAN.", "HSE06": 0.04, "DD-r²SCAN": 0.27, "HISS": 0.3, "r²SCAN": -0.34}, {"member": "(+1/0)", "note": "Its own record has further notes. It's outside the gap in r²SCAN.", "HSE06": 0.52, "HISS": 0.77}, {"member": "(0/-1)", "HSE06": 0.83, "DD-r²SCAN": 1.07, "HISS": 1.1}]}, {"quantity": "the mean of the two charges' relaxation energies, in eV", "methods_and_checks": ["DFT, in supercells of 120 to 224 sites, with the screened hybrid HSE06, r²SCAN with 1/ε∞ of exact exchange (DD-r²SCAN), the middle-range hybrid HISS and plain r²SCAN. Each has its own band edges and its own curves, along the line between the two charges' minima. A small v is a vacancy. These missed their lab check: 20 in HSE06, mostly in GaN, were too large by 0.17 eV on average (53% of their mean), as an offset and not a factor, though changes within a host were good to 28%."], "members": [{"member": "(+3/+2)", "note": "+2 is never the stable charge. Its own record has further notes. In P_S(+3), P has left its site. HSE06's, DD-r²SCAN's and r²SCAN's rest on an extended curve.", "HSE06": 1.72, "DD-r²SCAN": 1.79, "HISS": 1.92}, {"member": "(+2/+1)", "note": "+2 is never the stable charge. HSE06's, DD-r²SCAN's and r²SCAN's rest on an extended curve.", "DD-r²SCAN": 0.68, "HISS": 0.75}, {"member": "(+1/0)", "note": "Its own record has further notes. HSE06's and r²SCAN's rest on an extended curve.", "HSE06": 1.8, "DD-r²SCAN": 1.85}, {"member": "(0/-1)", "note": "r²SCAN's rests on an extended curve.", "DD-r²SCAN": 0.51, "HISS": 0.6, "r²SCAN": 0.27}]}, {"quantity": "the classical barrier to capturing an electron, in eV, where the level is in the gap and the curves give one under 2.5", "methods_and_checks": ["DFT, in supercells of 120 to 224 sites, with the screened hybrid HSE06, r²SCAN with 1/ε∞ of exact exchange (DD-r²SCAN), the middle-range hybrid HISS and plain r²SCAN. Each has its own band edges and its own curves, along the line between the two charges' minima. A small v is a vacancy. These missed their lab check: half of 16 in HSE06 were 0.12 to 2.3 eV where the measured activation energy is under 0.09, so a high one doesn't show that the real capture is slow."], "members": [{"member": "(+3/+2)", "note": "+2 is never the stable charge. Its own record has further notes. In P_S(+3), P has left its site. HSE06's and DD-r²SCAN's rest on an extended curve."}, {"member": "(+2/+1)", "note": "+2 is never the stable charge. HSE06's is over 2.5."}, {"member": "(+1/0)", "note": "Its own record has further notes. DD-r²SCAN's and HISS's rest on an extended curve.", "HSE06": 0.0, "DD-r²SCAN": 0.06, "HISS": 0.01}, {"member": "(0/-1)"}]}, {"quantity": "the classical barrier to capturing a hole, in eV, where the level is in the gap and the curves give one under 2.5", "methods_and_checks": ["DFT, in supercells of 120 to 224 sites, with the screened hybrid HSE06, r²SCAN with 1/ε∞ of exact exchange (DD-r²SCAN), the middle-range hybrid HISS and plain r²SCAN. Each has its own band edges and its own curves, along the line between the two charges' minima. A small v is a vacancy. These missed their lab check: half of 16 in HSE06 were 0.12 to 2.3 eV where the measured activation energy is under 0.09, so a high one doesn't show that the real capture is slow."], "members": [{"member": "(+3/+2)", "note": "+2 is never the stable charge. Its own record has further notes. In P_S(+3), P has left its site."}, {"member": "(+2/+1)", "note": "+2 is never the stable charge. DD-r²SCAN's rests on an extended curve.", "DD-r²SCAN": 0.05, "HISS": 0.06}, {"member": "(+1/0)", "note": "Its own record has further notes. HSE06's rests on an extended curve.", "DD-r²SCAN": 0.07}, {"member": "(0/-1)", "note": "HSE06's, DD-r²SCAN's, HISS's and r²SCAN's rest on an extended curve.", "r²SCAN": 0.06}]}]}